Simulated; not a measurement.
{"title": "On bare monoclinic WO₃(001), NbF₅ hands one F to one W atom, while the rest of it bonds to an O atom", "sort": "barrier of a ligand's transfer to an oxide", "process": "A model of a step in thermal atomic layer etching. Materials and reagents are varied systematically, so this pair needn't be a known or workable etch.", "equation": "O* + NbF₅ → O–NbF₄* + F*", "notation": "A star marks what is bound to the surface. Each gas is the one written molecule, though some would condense or form dimers, as those of Al and Ga do strongly.", "surface": "bare monoclinic WO₃(001). The reacting atom is one of the top W atoms, chosen for its low coordination. It starts with 5 O as neighbours. Only paths that hand the ligand to that atom were searched.", "series": [{"series": "On oxides, NbF₅ hands one F to a metal atom, while the rest of it bonds to an O atom", "what_changes": "the surface", "here": "bare monoclinic WO₃(001)"}, {"series": "On bare monoclinic WO₃(001), a reagent hands one F to one W atom, while the rest of it bonds to an O atom", "what_changes": "the reagent", "here": "NbF₅"}, {"series": "On bare monoclinic WO₃(001), MF₅ hands one F to one W atom, while the rest of it bonds to an O atom", "what_changes": "the central atom M", "here": "Nb"}], "method": {"slab": "The slab was cut from the bulk crystal, with 4 layers of octahedra, of which the lowest 2 are held. Half of the outer W keep their upright O. Its back is bare and relaxed. For this record DFT relaxed all but the 64 held atoms of the slab's 128 (W₃₂O₉₆), in a periodic cell of 10.42 by 10.42 Å at 90° (1.08 nm²) that is 32.5 Å high.", "dft": "Plane-wave PAW DFT, with a cutoff of 570 eV (around which the plane waves fade out), a 2×2 mesh of k-points shifted from Γ by 0.5 and 0.5 of a step, Gaussian smearing of 0.02 eV and a dipole correction. Each gas is one molecule in a box, at the same cutoff. Structures were converged on r²SCAN+rVV10's own forces, to 0.03 eV/Å unless a doubt says otherwise, by our optimiser, in which a learned potential only chooses the next point. Each energy is then a single point with a search for lower electronic states, magnetic ones included. The values in HSE06-D3(BJ), rev-vdW-DF2, RPBE and ωB97M-V are such single points on r²SCAN+rVV10's structures, and not those methods' own minima or saddles. RPBE has no dispersion term, so can put a state that dispersion binds, as it does a large adsorbed molecule, far too high.", "search": "Paths were searched with the potential PET-MAD (PET-MAD-S 1.6, learned from r²SCAN without spin), with D3(BJ) added. From 40 choices of reacting atoms it relaxed 224 poses with the bonds half made, tried to climb from 32 of them to saddles, and drove the bonds from 20 other starts, and found 30 paths, repeats included. The choices were of these sorts: Nb goes to a bridging O of the same W atom; Nb goes to a terminal O that isn't bonded to that W atom; Nb goes to a bridging O that isn't bonded to that W atom. One of the lowest paths was then tried in DFT. A lower path, or another reaction altogether, may exist. Any barrier between the gas and the path's start wasn't searched for in DFT.", "zero_point_terms": "They are harmonic, from the vibrations of 14 atoms at and around the reacting bonds, with all the others held.", "warnings": "The optimiser's points go through the program's interface for dynamics, which can warn of a trajectory's energy whenever the search jumps to an unrelated structure. A real change of electronic state at a given structure shows against its single point, and is then listed as a doubt."}, "known_errors": ["This sort of step hasn't been checked against measurements on surfaces.", "A search with twice the effort and another seed led DFT to a highest saddle or a product over 0.1 eV lower in 8 of 28 repeated cases (by up to 1.19 eV), and to another sort of outcome in 3. On bare oxides alone, it found a lower one in 4 of 7. A finer k-mesh changed 14 cases' energies by 0.003 eV on average (0.4% of their mean size), and by at most 0.01.", "Molecules and crystals passed our check of the changes between like cases, against measured or tabulated enthalpies, which include the vibrations that these energies lack. r²SCAN+rVV10's mean errors, with their shares of the enthalpies' mean size, were 0.17 eV (5%) for 19 sublimations of halides, 0.10 eV (9%) for 13 gaseous dimers and adducts, 0.31 eV (33%) for 9 gas reactions that each exchange two to four F for Cl (half of it from InF₃ alone) and 0.33 eV (35%) for 4 reactions that form gaseous acetylacetonates. In the first two groups its values mostly lie above the enthalpies. On r²SCAN+rVV10's structures the four shares were 4, 8, 50 and 52% in HSE06-D3(BJ); 11, 10, 39 and 46% in rev-vdW-DF2; 43, 42, 41 and 53% in RPBE; 4, 5, 35 and 24% in ωB97M-V.", "Energies are electronic ones, extrapolated to no smearing, with no zero-point, thermal or entropy terms and no spin–orbit coupling. They hold for this slab and coverage, and the slab's size wasn't varied for this case.", "Products in which the halogen has also taken the site of one of the surface's O weren't sought, so the series leave out the few that turned up. "], "doubts": ["The crystal's relaxed lattice is up to 2.5% from the measured one (Acta Cryst. B 25, 1420), and the slab's W planes lie 3 to 4% further apart than in that relaxed crystal.", "Some of these results are doubtful; see the notes after them."], "reacting_bonds": {"site_and_mechanism": "Nb goes to a terminal O that isn't bonded to that W atom", "bonds_to_form": ["F130–W107", "Nb129–O125"], "bonds_to_break": ["Nb129–F130"]}, "outcome": "No saddle was found, and the barrier is unknown. The atoms were dragged into the product's bonding, and fell out of it when they were let go.", "values": [{"quantity": "barrier", "definition": "No saddle was found, in r²SCAN+rVV10. The other methods didn't test that.", "eV": null}, {"quantity": "adsorption energy", "definition": "The energy of the path's start less that of the reactants apart. It's negative where the gas binds. That state is a chemically bound adduct, with Nb129–O125 formed. Only places near the reacting sites were searched.", "eV": {"r²SCAN+rVV10": -1.63, "HSE06-D3(BJ)": -1.25, "rev-vdW-DF2": -1.26, "RPBE": -0.13, "ωB97M-V": -1.56}, "agreement": "The slab's 4 methods with dispersion agree on the sign, and span 0.38 eV, or 23% of r²SCAN+rVV10's value. RPBE, without dispersion, has the same sign as r²SCAN+rVV10.", "zero_point_term_to_add_eV": {"r²SCAN+rVV10": 0.04}}, {"quantity": "reaction energy to the lowest product found", "definition": "The same equation's energy, to the lowest product of a separate search over sites and conformers, which a learned potential proposed and DFT relaxed. No path to that product was calculated. This case's series take this value. Its route or site: Nb goes to a bridging O that isn't bonded to that W atom. In it W107 is bonded to O95, O123, O121, F131, O105 and O101; O119 is bonded to W110, W118 and Nb129; Nb129 is bonded to F130, F133, F132, O125, F134 and O119; F131 is bonded to W107.", "eV": {"r²SCAN+rVV10": -1.12, "HSE06-D3(BJ)": -0.49, "rev-vdW-DF2": -0.54, "RPBE": 1.24, "ωB97M-V": -1.04}, "agreement": "The slab's 4 methods with dispersion agree on the sign, and span 0.63 eV, or 56% of r²SCAN+rVV10's value. RPBE, without dispersion, has the opposite sign to r²SCAN+rVV10."}], "notes": ["HSE06-D3(BJ)'s values are less sure, since the program warned of the surface before the step and the path's start (dispersion reference change).", "D3's coefficients for W switch near these structures, by a step of about 0.15 eV for each such atom, so HSE06-D3(BJ)'s values, and any that build on them, are less sure."], "states": {"about": "All of these are r²SCAN+rVV10's, unless a key names another method. An atom's number is its place in the cell, and a bonded neighbour is any atom within about 1.3 times the sum of the covalent radii, which at a saddle can be a mere contact. Energies count from the surface before the step, with any arriving gas far away. A slab's gap and edges are those of the whole thin slab at its k-points, surface states and underside included, so they aren't the material's own. Those points omit Γ, so they can overstate even the slab's gap, and serve only to compare states. Where a molecule has no bound empty level, its LUMO is a state of its box. The dipole is the whole cell's, and is positive where its positive end is on top.", "in_order": [{"state": "the surface before the step", "is": "a minimum", "bonded_neighbours_Å": {"W107": "O95 1.72, O101 1.85, O121 1.88, O105 1.88, O123 1.92", "O125": "W118 1.69"}, "bader_charges_e": {"W107": 3.13, "O125": -0.79}, "gap_eV": {"r²SCAN+rVV10": 2.05, "HSE06-D3(BJ)": 2.95}, "band_edges_from_the_vacuum_eV": {"r²SCAN+rVV10": {"highest_filled": -8.37, "lowest_empty": -6.32}, "HSE06-D3(BJ)": {"highest_filled": -9.12, "lowest_empty": -6.17}}, "dipole_e_Å": -0.01}, {"state": "the arriving gas", "is": "a molecule of NbF₅", "lengths_Å": {"Nb129–F130": 1.87}, "bonded_neighbours_Å": {"Nb129": "F133 1.84, F132 1.84, F134 1.84, F131 1.87, F130 1.87", "F130": "Nb129 1.87"}, "bader_charges_e": {"Nb129": 3.08, "F130": -0.64}, "homo_lumo_gap_eV": {"r²SCAN+rVV10": 6.54, "HSE06-D3(BJ)": 8.02}}, {"state": "the path's start", "is": "a minimum", "energy_eV": -1.63, "lengths_Å": {"F130–W107": 2.2, "Nb129–O125": 2.13, "Nb129–F130": 2.03}, "bonded_neighbours_Å": {"W107": "O95 1.74, O101 1.84, O105 1.89, O121 1.90, O123 1.95, F130 2.20", "O125": "W118 1.76, Nb129 2.13", "Nb129": "F133 1.84, F131 1.84, F134 1.86, F132 1.87, F130 2.03, O125 2.13", "F130": "Nb129 2.03, W107 2.20"}, "bader_charges_e": {"W107": 3.19, "O125": -1.01, "Nb129": 3.12, "F130": -0.74, "sum over the atoms from the gas": -0.07}, "gap_eV": {"r²SCAN+rVV10": 2.02, "HSE06-D3(BJ)": 2.92}, "dipole_e_Å": -0.16}, {"state": "the path's end", "is": "no minimum, but the point to which the atoms were dragged", "energy_eV": -0.9, "lengths_Å": {"F130–W107": 1.99, "Nb129–O125": 2.0, "Nb129–F130": 2.77}}]}, "structures": {"about": "Positions in Å of the reacting groups and the atoms that hold them, with the vacuum along +z. The minima and saddles are r²SCAN+rVV10's. The slab is periodic in its plane, so two bonded atoms may be printed a cell apart.", "the path's start": "O95 9.06 6.07 17.76; O101 10.89 7.31 19.35; O105 10.61 4.65 19.56; W107 9.46 6.15 19.45; W118 12.05 8.75 20.01; O121 8.29 7.55 19.96; O123 8.07 4.96 20.13; O125 11.90 8.27 21.69; Nb129 10.73 7.27 23.17; F130 9.98 6.26 21.58; F131 11.49 8.31 24.48; F132 9.51 8.60 22.64; F133 9.61 6.30 24.27; F134 12.15 6.08 23.07"}, "notes_on_the_results": {"doubts": ["The program warned of the lowest product in HSE06-D3(BJ) (dispersion reference change)."]}, "run_times": ["search for a molecule's low forms with the learned potential OrbMol-v2 (6 atoms): 16 s on 8 vCPUs (AMD EPYC).", "search for the step's paths with the learned potential PET-MAD and D3(BJ) (134 atoms): 4,516 s on 16 vCPUs (Intel Xeon).", "r²SCAN+rVV10 relaxation, with the learned potential PET-MAD choosing the steps, 10 runs (128 to 134 atoms): 142 to 765 s each on 16 vCPUs (AMD EPYC, Intel Xeon).", "r²SCAN+rVV10 single point, with a search for lower electronic states, 12 runs (128 to 134 atoms): 270 to 974 s each on 16 vCPUs (AMD EPYC, Intel Xeon).", "r²SCAN+rVV10 relaxation of a molecule in the DFT code, with the learned potential PET-MAD choosing the steps (6 atoms): 18 s on 8 vCPUs (AMD EPYC).", "r²SCAN+rVV10 single point of a molecule in the DFT code, with a search for lower electronic states (6 atoms): 21 s on 8 vCPUs (AMD EPYC).", "r²SCAN+rVV10 search for saddles and their ends in the DFT code, with the learned potential PET-MAD choosing the steps (134 atoms): 9,092 s on 16 vCPUs (AMD EPYC).", "search for the lowest product with the learned potential PET-MAD and D3(BJ) (134 atoms): 569 s on 16 vCPUs (AMD EPYC).", "rev-vdW-DF2 single point, with a search for lower electronic states, 3 runs (128 to 134 atoms): 96 to 709 s each on 16 vCPUs (AMD EPYC, Intel Xeon).", "RPBE single point, with a search for lower electronic states, 3 runs (128 to 134 atoms): 101 to 152 s each on 16 vCPUs (AMD EPYC, Intel Xeon).", "HSE06-D3(BJ) single point, with a search for lower electronic states, 2 runs (134 atoms): 38 s each on one H100.", "ωB97M-V single point, with a search for lower electronic states, 2 runs (134 atoms): 108 to 112 s each on one H100.", "rev-vdW-DF2 single point of a molecule in the DFT code, with a search for lower electronic states (6 atoms): 17 s on 8 vCPUs (AMD EPYC).", "RPBE single point of a molecule in the DFT code, with a search for lower electronic states (6 atoms): 10 s on 8 vCPUs (AMD EPYC).", "HSE06-D3(BJ) single point of a molecule in the DFT code, with a search for lower electronic states (6 atoms): 21 s on 8 vCPUs (AMD EPYC).", "ωB97M-V single point of a molecule in the DFT code, with a search for lower electronic states (6 atoms): 43 s on 8 vCPUs (AMD EPYC).", "HSE06-D3(BJ) single point, with a search for lower electronic states (128 atoms): 32 s on one H200.", "ωB97M-V single point, with a search for lower electronic states (128 atoms): 92 s on one H200.", "r²SCAN+rVV10 force constants by finite differences in the DFT code (6 atoms): 108 s on 8 vCPUs (AMD EPYC).", "r²SCAN+rVV10 force constants by finite differences in the DFT code, 2 runs (128 to 134 atoms): 1,965 to 3,240 s each on 16 vCPUs (Intel Xeon, Intel Xeon 6975P-C)."]}